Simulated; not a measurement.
{"formula": "ScFe2", "space_group": "Fd-3m", "property": "surface energy and work function", "of": {"face": "(1 1 0)", "terminations": ["Fe, with ScFe at 1.25 Å beneath it as cut", "ScFe, with Fe at 1.25 Å beneath it as cut"]}, "method": {"name": "r²SCAN on a slab", "program": "dft", "known_error": "In our r²SCAN tests on four faces of Fe and Ni, work functions were 0.25 to 1.0 eV too low, and Fe's mean surface energy matched measurement; other magnets' are untested."}, "notes": ["The slab was started in the crystal's magnetic order, and no other was tried at the face.", "The surface stress is rough: in our test on one face of a metal, it went from 0.8 to 1.9 N/m with the mesh and the thickness.", "The moments are sizes, for each element's outermost atoms, however deep those lie. Each is within a sphere whose radius is about 0.4 of its atom's shortest bond, so a change in that bond at the face changes the value by that alone.", "The cut breaks 39.9 Sc–Fe (2.92 Å), 17.1 Fe–Fe (2.49 Å) and 5.7 Sc–Sc (3.05 Å) bonds per nm², for the two new faces together.", "The slab's two sides differ, so its energy and stress are their means, and any pair of numbers is in the order of the terminations.", "The slab is bare and stoichiometric. A learned potential (PET-OMat) chose its cut and starting positions, from which r²SCAN relaxed it, with its middle held. A reconstruction may have been missed, and no other thickness was tried.", "The remaining notes are on the crystal's structure and ground state.", "r²SCAN can give a metal moments that are too large, or that the real one lacks, and can choose the wrong order."], "structure": {"origin_choice": 2, "cell": {"a": 7.04}, "sites": [["Sc", "8a", 0.125, 0.125, 0.125], ["Fe", "16d", 0.5, 0.5, 0.5]], "relaxed_in": "r²SCAN", "starting_structure": "a measured one from the Crystallography Open Database", "slab": {"atoms": 30, "thickness_A": 12.4, "surface_cell": {"a": 4.98, "b": 7.04, "gamma": 90.0}}}, "values": {"mean_surface_energy_J_per_m2": 2.07, "work_function_eV": [3.8, 3.48], "mean_tensile_surface_stress_averaged_over_directions_N_per_m": 0.6, "outer_atoms_move_out_from_slab_middle_A": [{"Fe": -0.1}, {"Sc": -0.04, "Fe": -0.1}], "moment_within_spheres_of_topmost_atoms_μB": [{"Fe": 2.95, "Sc": 0.64}, {"Fe": 2.81, "Sc": 0.63}], "their_moment_within_spheres_in_the_crystal_μB": [{"Fe": 2.46, "Sc": 0.75}, {"Fe": 2.46, "Sc": 0.75}]}, "ground_state": {"method": "r²SCAN", "program": "dft", "energy_above_hull_meV_per_atom": 0, "magnetic_order": "ferrimagnetic"}, "notes_on_the_results": {"notes": ["Another cut of this face gives 2.09 J/m², as the mean of its two sides.", "Another cut of this face gives 2.07 J/m²."]}, "run_times": {"this_property": ["The learned potential PET-OMat, first guess at the structure, which DFT may not use (6 atoms): 8 s on 4 vCPUs (AMD EPYC).", "The learned potential PET-OMat, screening and relaxations of candidate slabs, 3 runs (at most 96 atoms): from 23 s (1 face) to 85 s (7 faces) on 16 vCPUs (AMD EPYC), summing to 2.2 min.", "r²SCAN relaxation in a fixed cell, 7 runs (spin-polarised, cell with vacuum): from 34 s (18 atoms, 64 k-points, 4 steps) to 8.2 min (60 atoms, 24 k-points, 5 steps) on 16 vCPUs (AMD EPYC), summing to 21 min.", "r²SCAN single point, 11 runs (spin-polarised): from 38 s (18 atoms, 121 k-points, cell with vacuum) to 6.0 min (60 atoms, 44 k-points, cell with vacuum) on 16 vCPUs (AMD EPYC), summing to 27 min.", "r²SCAN single point, 3 runs (6 atoms, spin-polarised): from 74 s (1,936 k-points) to 2.3 min (2,376 k-points) on 4 vCPUs (AMD EPYC), summing to 5.0 min.", "Together these used 14 vCPU-hours.", "These runs were for 7 cuts of its faces together."]}}